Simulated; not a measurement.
{"material": "NbPd₃ on Ge(111)", "family": "metallic compounds on silicon and germanium", "design": {"semiconductor": "Ge", "face": "(111)", "contact": "NbPd3"}, "name": "NbPd₃ on Ge(111)", "semiconductor": "Ge", "semiconductor_face": "(111)", "contact": "NbPd3", "contact_structure": "relaxed from COD 1538101", "contact_space_group": "I4/mmm", "spin": "none, so any magnetic order is left out", "terminating_element": null, "segregated_element": null, "method": "Periodic cells of alternating semiconductor and contact, each with two interfaces and its own orientation of the contact, which takes the strain. The learned potential PET-MAD chose each cell's endings and arrangement. Our DFT code then relaxed all but the semiconductor's middle in r²SCAN (PAW, 480 eV). A barrier joins r²SCAN's Fermi level to the bulk's HSE06 band edges through the electrostatic potential in that middle, with spin–orbit coupling in the valence edge. It and the interface energy are means of the cell's two interfaces. The interface energy is against the bulk semiconductor and the strained contact, whose strain energy is the learned potential's, at the chemical potentials given, which are in the middle of any range that is left free, and against the pure element for any added atoms. That with no reservoir has each cell at the potentials that favour it least, of those that the two crystals allow. A relaxation has settled once its forces are under 0.12 eV/Å and the next step promises under 0.03 eV, or once they are under 0.35 eV/Å and two steps have gained under 0.03 eV.", "check_against_measurements": {"summary": "This method failed its comparison with measurements on such contacts. Against published barriers of 12 compound contacts on Si and Ge, half of them sputtered nitrides and most with one reading, it was 0.30 eV off (root mean square). The difference between two contacts was 0.36 eV off, which is worse than the 0.26 eV of predicting none, and had the right sign in only 7 of 18 pairs that differ by 0.2 eV or more. Three of the nitrides, including the worst miss, had an amorphous layer at the interface, which the calculation lacks, but it fails without them too. SiGe and interface energies are unchecked. So these values are this method's, and aren't known to be a real contact's.", "properties": {}}, "known_limit": "In the comparison with measurements, six of the seven contacts on Ge whose electron barriers were calculated under 0.35 eV measure 0.49 to 0.60 eV. So a low calculated electron barrier on Ge, or a high one for holes, is probably not a real contact's.", "notes": ["every interface is clean and at 0 K; the search lets the outer 3 to 4 Å of each crystal mix, which for a reactive metal can take up most or all of the contact, as that may be only 11 Å thick", "the search is short and can miss the lowest arrangement, and the barriers have no image lowering or band bending", "the k-mesh is shifted to leave out the zone's centre, so states at a band's very edge aren't sampled; a negative barrier means that the Fermi level lies in the band, and its size is rough", "VASP supplied the band edges' small steps from the k-mesh to the true extrema, and the spin–orbit shift"], "caution": "Some of these results are doubtful; see the notes after them.", "electron_barrier_eV": 0.62, "hole_barrier_eV": 0.04, "hse06_band_gap_eV": 0.65, "interface_energy_J_per_m2": 0.18, "interface_energy_with_no_reservoir_J_per_m2": 0.59, "values_are": "means over the cells", "cells_without_a_result": 0, "barrier_standard_error_eV": 0.07, "barrier_standard_error_is": "from the 0.14 eV by which such a contact's cells usually scatter", "chemical_potentials_against_the_elements_eV": {"Ge": 0.0, "Nb": -0.89, "Pd": -0.3}, "cells": [{"contact_face": "(101)", "contact_strains_percent": [3.0, -6.7], "area_angstrom2": 83.7, "formula": "Ge90Nb15Pd64", "electron_barrier_eV": 0.69, "hole_barrier_eV": -0.03, "interface_energy_J_per_m2": -0.03, "depth_of_the_deepest_atom_whose_bonding_differs_from_the_bulks_angstrom": 4.0, "k_mesh": [4, 2, 1], "largest_force_eV_per_angstrom": 0.066, "relaxation_settled": true, "thickest_mixed_layer_angstrom": 3.8, "contact_atoms": 79, "contact_atoms_over_3.6_angstrom_from_the_semiconductors": 32, "structure_from_the_learned_potential": {"lattice_angstrom": [[0.0, 6.951, 0.0], [-12.04, 0.0, 0.0], [4.963, -0.803, 38.008]], "species": ["Nb", "Nb", "Nb", "Nb", "Nb", "Ge", "Pd", "Pd", "Pd", "Pd", "Ge", "Pd", "Pd", "Pd", "Ge", "Pd", "Pd", "Ge", "Ge", "Ge", "Ge", "Ge", "Pd", "Pd", "Pd", "Pd", "Pd", "Pd", "Pd", "Pd", "Ge", "Ge", "Ge", "Ge", "Ge", "Ge", "Ge", "Ge", "Ge", "Ge", "Ge", "Ge", "Ge", "Ge", "Ge", "Ge", "Ge", "Ge", "Ge", "Ge", "Ge", "Ge", "Ge", "Ge", "Ge", "Ge", "Ge", "Ge", "Ge", "Ge", "Ge", "Ge", "Ge", "Ge", "Ge", "Ge", "Ge", "Ge", "Ge", "Ge", "Ge", "Ge", "Ge", "Ge", "Ge", "Ge", "Ge", "Ge", "Ge", "Ge", "Ge", "Ge", "Ge", "Ge", "Ge", "Ge", "Ge", "Ge", "Ge", "Ge", "Ge", "Ge", "Ge", "Ge", "Ge", "Ge", "Ge", "Ge", "Ge", "Ge", "Ge", "Ge", "Ge", "Pd", "Pd", "Ge", "Ge", "Pd", "Ge", "Pd", "Ge", "Pd", "Ge", "Ge", "Pd", "Pd", "Ge", "Ge", "Ge", "Pd", "Pd", "Pd", "Pd", "Pd", "Pd", "Pd", "Pd", "Pd", "Pd", "Nb", "Nb", "Nb", "Nb", "Nb", "Pd", "Pd", "Pd", "Pd", "Pd", "Pd", "Pd", "Pd", "Pd", "Pd", "Pd", "Pd", "Pd", "Pd", "Pd", "Nb", "Nb", "Nb", "Nb", "Nb", "Pd", "Pd", "Pd", "Pd", "Pd", "Pd", "Pd", "Pd", "Pd", "Pd", "Pd", "Pd", "Pd", "Pd", "Pd"], "cartesian_positions_angstrom": [[-6.879, 1.844, -15.502], [-1.795, 0.362, -15.38], [-4.375, 4.464, -15.278], [-9.078, 5.873, -15.332], [-11.62, 3.149, -15.209], [-4.692, 0.073, -14.604], [-9.448, 1.383, -14.4], [-2.337, 2.879, -14.209], [-7.014, 4.267, -14.263], [-11.549, 5.961, -14.189], [-1.717, 5.178, -13.496], [-5.113, 2.356, -13.563], [-7.134, 0.029, -13.582], [-9.816, 3.951, -13.355], [-0.295, 1.371, -13.288], [-2.934, 0.531, -12.905], [-4.089, 4.82, -12.534], [-7.858, 2.474, -12.604], [-9.48, 6.265, -12.463], [-6.386, 5.444, -11.64], [-3.559, 2.542, -11.443], [-11.194, 3.757, -10.99], [-10.392, 1.603, -11.77], [-1.695, 4.126, -11.041], [-11.765, 6.123, -11.299], [-5.984, 3.093, -11.026], [-7.802, 0.485, -10.991], [-1.159, 1.462, -10.822], [-8.582, 4.444, -10.764], [-4.956, 0.415, -10.921], [-2.641, 6.344, -10.729], [-10.068, 3.496, -8.655], [-1.966, 3.483, -8.654], [-11.978, 0.008, -8.863], [-6.038, 3.451, -8.647], [-8.054, 6.975, -8.636], [-4.014, 6.898, -8.553], [-6.044, 1.152, -7.789], [-8.033, 4.65, -7.83], [-1.95, 1.137, -7.839], [-10.059, 1.177, -7.825], [-12.039, 4.693, -7.78], [-4.024, 4.577, -7.779], [-6.02, 1.158, -5.325], [-8.027, 4.634, -5.325], [-2.007, 1.158, -5.325], [-4.013, 4.634, -5.325], [-10.033, 1.158, -5.325], [0.0, 4.634, -5.325], [-4.013, 2.317, -4.506], [-6.02, 5.793, -4.506], [0.0, 2.317, -4.506], [-2.007, 5.793, -4.506], [-8.027, 2.317, -4.506], [-10.033, 5.793, -4.506], [-4.013, 2.317, -2.048], [-6.02, 5.793, -2.048], [0.0, 2.317, -2.048], [-2.007, 5.793, -2.048], [-8.027, 2.317, -2.048], [-10.033, 5.793, -2.048], [-2.007, 3.476, -1.229], [-4.013, 6.951, -1.229], [-10.033, 3.476, -1.229], [0.0, 6.951, -1.229], [-6.02, 3.476, -1.229], [-8.027, 6.951, -1.229], [-2.007, 3.476, 1.229], [-4.013, 6.951, 1.229], [-10.033, 3.476, 1.229], [0.0, 6.951, 1.229], [-6.02, 3.476, 1.229], [-8.027, 6.951, 1.229], [0.0, 4.634, 2.048], [-2.007, 1.158, 2.048], [-8.027, 4.634, 2.048], [-10.033, 1.158, 2.048], [-4.013, 4.634, 2.048], [-6.02, 1.158, 2.048], [0.0, 4.634, 4.506], [-2.007, 1.158, 4.506], [-8.027, 4.634, 4.506], [-10.033, 1.158, 4.506], [-4.013, 4.634, 4.506], [-6.02, 1.158, 4.506], [-10.033, 5.793, 5.325], [0.0, 2.317, 5.325], [-6.02, 5.793, 5.325], [-8.027, 2.317, 5.325], [-2.007, 5.793, 5.325], [-4.013, 2.317, 5.325], [-10.053, 5.754, 7.735], [-0.001, 2.276, 7.791], [-1.91, 5.795, 7.804], [-3.994, 2.354, 7.815], [-8.077, 2.328, 7.826], [-5.954, 5.866, 7.842], [-8.101, 6.924, 8.61], [-6.052, 3.505, 8.589], [-10.107, 3.485, 8.653], [-1.957, 3.486, 8.675], [-11.952, 6.935, 8.738], [-3.819, 0.08, 8.789], [-5.268, 6.05, 10.641], [-9.648, 0.155, 10.76], [-2.129, 1.119, 11.023], [-10.822, 4.248, 10.978], [-6.43, 3.512, 10.984], [-7.734, 5.647, 11.11], [-1.345, 3.512, 11.081], [-3.728, 4.25, 11.163], [-0.265, 6.36, 11.129], [-5.259, 1.429, 11.208], [-8.27, 1.895, 11.792], [-3.612, 2.35, 12.672], [-8.877, 4.06, 12.588], [-10.986, 1.003, 12.747], [-5.948, 6.47, 13.044], [-1.407, 5.158, 13.019], [-11.458, 3.423, 13.374], [-8.549, 6.609, 13.448], [-1.524, 0.722, 13.543], [-4.012, 4.955, 13.594], [-6.444, 1.961, 13.553], [-11.427, 6.115, 14.431], [-6.765, 4.653, 14.508], [-9.231, 2.055, 14.509], [-4.263, 0.558, 14.629], [-1.924, 3.318, 14.612], [-9.41, 4.503, 15.349], [-4.593, 3.053, 15.442], [-11.801, 1.696, 15.485], [-2.179, 5.865, 15.552], [-6.986, 0.263, 15.584], [-2.381, 1.388, 16.384], [0.04, 4.197, 16.292], [-7.219, 2.747, 16.324], [-4.829, 5.536, 16.352], [-9.609, 6.977, 16.292], [-5.063, 1.128, 17.291], [-2.668, 3.911, 17.271], [-9.874, 2.559, 17.237], [-7.514, 5.264, 17.242], [-0.233, 6.716, 17.246], [-2.94, 6.436, 18.199], [-0.501, 2.305, 18.169], [-7.76, 0.865, 18.189], [-5.35, 3.667, 18.182], [-10.155, 5.086, 18.165], [-0.752, 4.798, 19.043], [-10.39, 0.618, 19.076], [-5.622, 6.144, 19.088], [-3.18, 2.001, 19.073], [-7.979, 3.374, 19.077], [-1.013, 0.348, 19.962], [-10.622, 3.116, 19.967], [-5.833, 1.744, 19.96], [-3.45, 4.477, 19.991], [-8.243, 5.859, 19.982], [-3.715, 0.066, 20.855], [-1.25, 2.908, 20.868], [-8.513, 1.489, 20.886], [-6.14, 4.249, 20.992], [-10.899, 5.63, 20.904], [-1.549, 5.389, 21.805], [-11.168, 1.202, 21.816], [-6.34, 6.824, 21.752], [-3.995, 2.593, 21.856], [-8.786, 3.968, 21.902]]}, "structure_relaxed_in_r2scan": {"lattice_angstrom": [[0.0, 6.951, 0.0], [-12.04, 0.0, 0.0], [4.875, -0.775, 37.964]], "species": ["Nb", "Nb", "Nb", "Nb", "Nb", "Ge", "Pd", "Pd", "Pd", "Pd", "Ge", "Pd", "Pd", "Pd", "Ge", "Pd", "Pd", "Ge", "Ge", "Ge", "Ge", "Ge", "Pd", "Pd", "Pd", "Pd", "Pd", "Pd", "Pd", "Pd", "Ge", "Ge", "Ge", "Ge", "Ge", "Ge", "Ge", "Ge", "Ge", "Ge", "Ge", "Ge", "Ge", "Ge", "Ge", "Ge", "Ge", "Ge", "Ge", "Ge", "Ge", "Ge", "Ge", "Ge", "Ge", "Ge", "Ge", "Ge", "Ge", "Ge", "Ge", "Ge", "Ge", "Ge", "Ge", "Ge", "Ge", "Ge", "Ge", "Ge", "Ge", "Ge", "Ge", "Ge", "Ge", "Ge", "Ge", "Ge", "Ge", "Ge", "Ge", "Ge", "Ge", "Ge", "Ge", "Ge", "Ge", "Ge", "Ge", "Ge", "Ge", "Ge", "Ge", "Ge", "Ge", "Ge", "Ge", "Ge", "Ge", "Ge", "Ge", "Ge", "Ge", "Pd", "Pd", "Ge", "Ge", "Pd", "Ge", "Pd", "Ge", "Pd", "Ge", "Ge", "Pd", "Pd", "Ge", "Ge", "Ge", "Pd", "Pd", "Pd", "Pd", "Pd", "Pd", "Pd", "Pd", "Pd", "Pd", "Nb", "Nb", "Nb", "Nb", "Nb", "Pd", "Pd", "Pd", "Pd", "Pd", "Pd", "Pd", "Pd", "Pd", "Pd", "Pd", "Pd", "Pd", "Pd", "Pd", "Nb", "Nb", "Nb", "Nb", "Nb", "Pd", "Pd", "Pd", "Pd", "Pd", "Pd", "Pd", "Pd", "Pd", "Pd", "Pd", "Pd", "Pd", "Pd", "Pd"], "cartesian_positions_angstrom": [[-6.811, 1.876, -15.462], [-1.748, 0.305, -15.335], [-4.257, 4.486, -15.234], [-9.008, 5.883, -15.28], [-11.542, 3.116, -15.261], [-4.659, 0.124, -14.595], [-9.392, 1.389, -14.387], [-2.168, 2.86, -14.256], [-6.951, 4.275, -14.216], [-11.526, 6.006, -14.149], [-1.721, 5.205, -13.472], [-5.022, 2.395, -13.525], [-7.076, 0.053, -13.531], [-9.772, 3.958, -13.45], [-0.224, 1.414, -13.224], [-2.89, 0.598, -12.893], [-4.082, 4.86, -12.545], [-7.858, 2.459, -12.587], [-9.534, 6.21, -12.416], [-6.398, 5.412, -11.57], [-3.556, 2.585, -11.358], [-11.235, 3.76, -10.958], [-10.316, 1.627, -11.73], [-1.721, 4.163, -11.024], [-11.799, 6.163, -11.293], [-5.974, 3.091, -11.028], [-7.852, 0.386, -10.99], [-1.126, 1.503, -10.815], [-8.627, 4.276, -10.856], [-4.982, 0.414, -10.976], [-2.658, 6.389, -10.708], [-10.069, 3.5, -8.642], [-2.015, 3.506, -8.616], [-12.0, 0.012, -8.846], [-6.061, 3.464, -8.627], [-8.077, 6.982, -8.61], [-4.076, 6.941, -8.579], [-6.082, 1.165, -7.764], [-8.048, 4.662, -7.806], [-1.998, 1.144, -7.848], [-10.078, 1.178, -7.816], [-12.057, 4.695, -7.787], [-4.061, 4.611, -7.785], [-6.02, 1.158, -5.325], [-8.027, 4.634, -5.325], [-2.007, 1.158, -5.325], [-4.013, 4.634, -5.325], [-10.033, 1.158, -5.325], [0.0, 4.634, -5.325], [-4.013, 2.317, -4.506], [-6.02, 5.793, -4.506], [0.0, 2.317, -4.506], [-2.007, 5.793, -4.506], [-8.027, 2.317, -4.506], [-10.033, 5.793, -4.506], [-4.013, 2.317, -2.048], [-6.02, 5.793, -2.048], [0.0, 2.317, -2.048], [-2.007, 5.793, -2.048], [-8.027, 2.317, -2.048], [-10.033, 5.793, -2.048], [-2.007, 3.476, -1.229], [-4.013, 6.951, -1.229], [-10.033, 3.476, -1.229], [0.0, 6.951, -1.229], [-6.02, 3.476, -1.229], [-8.027, 6.951, -1.229], [-2.007, 3.476, 1.229], [-4.013, 6.951, 1.229], [-10.033, 3.476, 1.229], [0.0, 6.951, 1.229], [-6.02, 3.476, 1.229], [-8.027, 6.951, 1.229], [0.0, 4.634, 2.048], [-2.007, 1.158, 2.048], [-8.027, 4.634, 2.048], [-10.033, 1.158, 2.048], [-4.013, 4.634, 2.048], [-6.02, 1.158, 2.048], [0.0, 4.634, 4.506], [-2.007, 1.158, 4.506], [-8.027, 4.634, 4.506], [-10.033, 1.158, 4.506], [-4.013, 4.634, 4.506], [-6.02, 1.158, 4.506], [-10.033, 5.793, 5.325], [0.0, 2.317, 5.325], [-6.02, 5.793, 5.325], [-8.027, 2.317, 5.325], [-2.007, 5.793, 5.325], [-4.013, 2.317, 5.325], [-10.052, 5.715, 7.716], [0.007, 2.237, 7.779], [-1.904, 5.74, 7.814], [-3.975, 2.332, 7.812], [-8.079, 2.302, 7.848], [-5.992, 5.814, 7.85], [-8.12, 6.891, 8.614], [-6.028, 3.45, 8.591], [-10.116, 3.453, 8.66], [-1.932, 3.424, 8.669], [-11.938, 6.891, 8.72], [-3.825, 0.037, 8.749], [-5.317, 6.064, 10.595], [-9.646, 0.204, 10.734], [-2.129, 1.149, 10.976], [-10.851, 4.217, 10.968], [-6.496, 3.492, 10.997], [-7.784, 5.654, 11.1], [-1.4, 3.535, 11.103], [-3.806, 4.246, 11.186], [-0.254, 6.342, 11.12], [-5.208, 1.46, 11.153], [-8.31, 1.881, 11.886], [-3.602, 2.334, 12.68], [-8.884, 4.065, 12.598], [-10.949, 0.997, 12.742], [-5.936, 6.509, 13.008], [-1.43, 5.194, 13.01], [-11.46, 3.422, 13.362], [-8.582, 6.6, 13.46], [-1.466, 0.763, 13.54], [-4.016, 4.952, 13.605], [-6.411, 2.019, 13.564], [-11.414, 6.115, 14.412], [-6.748, 4.71, 14.489], [-9.21, 2.069, 14.5], [-4.263, 0.55, 14.611], [-1.919, 3.346, 14.589], [-9.385, 4.522, 15.323], [-4.586, 3.062, 15.393], [-11.796, 1.7, 15.442], [-2.156, 5.876, 15.532], [-6.969, 0.287, 15.561], [-2.362, 1.407, 16.343], [0.052, 4.21, 16.266], [-7.183, 2.776, 16.294], [-4.833, 5.551, 16.342], [-9.612, 6.982, 16.275], [-5.038, 1.161, 17.298], [-2.678, 3.915, 17.263], [-9.848, 2.573, 17.232], [-7.532, 5.271, 17.239], [-0.226, 6.731, 17.245], [-2.944, 6.465, 18.173], [-0.497, 2.329, 18.133], [-7.762, 0.887, 18.142], [-5.368, 3.698, 18.17], [-10.193, 5.096, 18.142], [-0.774, 4.824, 19.002], [-10.401, 0.646, 19.022], [-5.628, 6.184, 19.038], [-3.156, 2.029, 19.081], [-7.982, 3.385, 19.069], [-1.03, 0.39, 19.957], [-10.62, 3.136, 19.961], [-5.832, 1.77, 19.95], [-3.442, 4.519, 19.979], [-8.26, 5.87, 19.955], [-3.763, 0.095, 20.832], [-1.227, 2.973, 20.86], [-8.557, 1.485, 20.826], [-6.126, 4.288, 20.943], [-10.937, 5.678, 20.849], [-1.57, 5.442, 21.813], [-11.185, 1.241, 21.821], [-6.401, 6.848, 21.729], [-3.988, 2.629, 21.814], [-8.777, 3.987, 21.849]]}}, {"contact_face": "(110)", "contact_strains_percent": [0.8, 0.0], "area_angstrom2": 111.6, "formula": "Ge111Nb20Pd72", "electron_barrier_eV": 0.57, "hole_barrier_eV": 0.08, "interface_energy_J_per_m2": 0.39, "rough_electron_barriers_at_the_semiconductors_upper_and_lower_faces_from_the_field_in_its_middle_eV": [0.65, 0.5], "depth_of_the_deepest_atom_whose_bonding_differs_from_the_bulks_angstrom": 4.1, "k_mesh": [4, 2, 1], "largest_force_eV_per_angstrom": 0.05, "relaxation_settled": true, "thickest_mixed_layer_angstrom": 1.7, "contact_atoms": 92, "contact_atoms_over_3.6_angstrom_from_the_semiconductors": 46, "structure_from_the_learned_potential": {"lattice_angstrom": [[-8.027, 0.0, 0.0], [4.013, -13.902, 0.0], [2.035, 5.196, 35.086]], "species": ["Pd", "Pd", "Pd", "Pd", "Pd", "Pd", "Pd", "Pd", "Pd", "Pd", "Nb", "Nb", "Nb", "Nb", "Pd", "Nb", "Pd", "Pd", "Pd", "Pd", "Ge", "Pd", "Pd", "Ge", "Ge", "Pd", "Pd", "Pd", "Pd", "Pd", "Ge", "Ge", "Ge", "Ge", "Pd", "Pd", "Pd", "Pd", "Ge", "Ge", "Ge", "Ge", "Ge", "Ge", "Ge", "Ge", "Ge", "Ge", "Ge", "Ge", "Ge", "Ge", "Ge", "Ge", "Ge", "Ge", "Ge", "Ge", "Ge", "Ge", "Ge", "Ge", "Ge", "Ge", "Ge", "Ge", "Ge", "Ge", "Ge", "Ge", "Ge", "Ge", "Ge", "Ge", "Ge", "Ge", "Ge", "Ge", "Ge", "Ge", "Ge", "Ge", "Ge", "Ge", "Ge", "Ge", "Ge", "Ge", "Ge", "Ge", "Ge", "Ge", "Ge", "Ge", "Ge", "Ge", "Ge", "Ge", "Ge", "Ge", "Ge", "Ge", "Ge", "Ge", "Ge", "Ge", "Ge", "Ge", "Ge", "Ge", "Ge", "Ge", "Ge", "Ge", "Ge", "Ge", "Ge", "Ge", "Ge", "Ge", "Ge", "Ge", "Ge", "Ge", "Ge", "Ge", "Ge", "Ge", "Ge", "Ge", "Ge", "Ge", "Ge", "Ge", "Ge", "Ge", "Pd", "Pd", "Pd", "Ge", "Ge", "Ge", "Ge", "Pd", "Pd", "Pd", "Pd", "Pd", "Pd", "Ge", "Ge", "Pd", "Pd", "Pd", "Pd", "Pd", "Nb", "Nb", "Nb", "Pd", "Pd", "Nb", "Nb", "Pd", "Pd", "Pd", "Pd", "Pd", "Pd", "Pd", "Pd", "Pd", "Pd", "Nb", "Nb", "Nb", "Nb", "Nb", "Pd", "Pd", "Pd", "Pd", "Pd", "Pd", "Pd", "Pd", "Pd", "Pd", "Pd", "Pd", "Pd", "Pd", "Pd", "Nb", "Nb", "Nb", "Nb", "Nb", "Pd", "Pd", "Pd", "Pd", "Pd"], "cartesian_positions_angstrom": [[2.004, -13.616, -14.668], [-2.047, -13.622, -14.663], [-6.046, -5.279, -14.592], [1.978, -8.063, -14.56], [-2.043, -5.271, -14.59], [-2.012, -2.491, -14.604], [-2.043, -8.082, -14.538], [-6.052, -2.5, -14.59], [1.987, -10.832, -14.531], [-2.035, -10.828, -14.514], [-4.021, -0.996, -13.441], [-0.034, -3.987, -13.386], [-4.032, -12.225, -13.331], [-4.058, -6.615, -13.297], [-0.026, -12.161, -13.27], [0.069, -9.498, -13.19], [-0.1, -6.742, -13.153], [-4.006, -3.729, -13.119], [-0.025, -1.25, -13.072], [-4.078, -9.549, -13.035], [-2.222, -8.22, -11.957], [1.97, -13.633, -11.963], [-1.996, -13.682, -11.963], [-2.014, -2.424, -11.898], [-6.035, -2.424, -11.902], [-6.025, -5.09, -11.829], [2.007, -7.962, -11.803], [-2.006, -5.152, -11.776], [1.847, -10.839, -11.456], [-2.066, -10.929, -11.422], [-0.035, -12.561, -10.814], [-4.02, -12.713, -10.79], [0.078, -6.161, -10.746], [-4.08, -6.534, -10.733], [-4.012, -1.322, -10.75], [-0.013, -3.459, -10.61], [-0.32, -8.889, -10.554], [-3.998, -3.993, -10.238], [2.006, -10.391, -8.959], [-2.022, -10.434, -8.901], [-1.95, -3.602, -8.79], [-6.062, -3.611, -8.798], [-4.01, -13.754, -8.565], [0.016, -13.785, -8.572], [-0.005, -7.028, -8.447], [-3.99, -7.024, -8.397], [-4.006, -2.34, -7.957], [0.01, -2.27, -7.938], [-4.021, -9.38, -7.845], [0.01, -9.415, -7.828], [2.012, -12.615, -7.762], [-1.993, -12.654, -7.751], [-6.022, -5.837, -7.722], [-1.983, -5.816, -7.714], [0.0, -2.317, -5.325], [2.007, -12.744, -5.325], [0.0, -9.268, -5.325], [-4.013, -2.317, -5.325], [-2.007, -12.744, -5.325], [-4.013, -9.268, -5.325], [-6.02, -5.793, -5.325], [-2.007, -5.793, -5.325], [-6.02, -1.158, -4.506], [-4.013, -11.585, -4.506], [2.007, -8.11, -4.506], [-2.007, -1.158, -4.506], [0.0, -11.585, -4.506], [-2.007, -8.11, -4.506], [-4.013, -4.634, -4.506], [0.0, -4.634, -4.506], [-6.02, -1.158, -2.048], [-4.013, -11.585, -2.048], [2.007, -8.11, -2.048], [-2.007, -1.158, -2.048], [0.0, -11.585, -2.048], [-2.007, -8.11, -2.048], [-4.013, -4.634, -2.048], [0.0, -4.634, -2.048], [-4.013, 0.0, -1.229], [-2.007, -10.427, -1.229], [-4.013, -6.951, -1.229], [0.0, 0.0, -1.229], [2.007, -10.427, -1.229], [0.0, -6.951, -1.229], [-2.007, -3.476, -1.229], [-6.02, -3.476, -1.229], [-4.013, 0.0, 1.229], [-2.007, -10.427, 1.229], [-4.013, -6.951, 1.229], [0.0, 0.0, 1.229], [2.007, -10.427, 1.229], [0.0, -6.951, 1.229], [-2.007, -3.476, 1.229], [-6.02, -3.476, 1.229], [2.007, -12.744, 2.048], [0.0, -9.268, 2.048], [-2.007, -5.793, 2.048], [-2.007, -12.744, 2.048], [-4.013, -9.268, 2.048], [-6.02, -5.793, 2.048], [0.0, -2.317, 2.048], [-4.013, -2.317, 2.048], [2.007, -12.744, 4.506], [0.0, -9.268, 4.506], [-2.007, -5.793, 4.506], [-2.007, -12.744, 4.506], [-4.013, -9.268, 4.506], [-6.02, -5.793, 4.506], [0.0, -2.317, 4.506], [-4.013, -2.317, 4.506], [-4.013, -11.585, 5.325], [2.007, -8.11, 5.325], [0.0, -4.634, 5.325], [0.0, -11.585, 5.325], [-2.007, -8.11, 5.325], [-4.013, -4.634, 5.325], [-6.02, -1.158, 5.325], [-2.007, -1.158, 5.325], [-2.012, -8.15, 7.669], [0.002, -4.582, 7.754], [-4.019, -4.583, 7.754], [2.004, -8.149, 7.768], [-0.012, -11.628, 7.846], [-4.007, -11.626, 7.845], [-2.011, -1.137, 7.918], [-6.026, -1.104, 7.991], [-0.017, -6.93, 8.377], [-4.006, -6.93, 8.386], [-2.009, -10.404, 8.631], [2.003, -10.44, 8.622], [-2.009, -3.501, 8.673], [-6.021, -3.501, 8.685], [3.948, -13.853, 9.009], [0.051, -13.856, 9.008], [-0.745, -7.017, 10.664], [-3.258, -7.02, 10.668], [-6.018, -0.714, 10.802], [2.012, -13.145, 10.939], [-6.012, -6.897, 11.005], [-2.003, -9.958, 11.055], [-6.015, -4.183, 11.1], [-2.002, -3.886, 11.124], [2.012, -10.284, 11.096], [-4.177, -2.668, 12.183], [0.17, -2.669, 12.18], [-4.034, -11.429, 12.185], [0.027, -11.429, 12.185], [0.079, -8.679, 12.154], [-4.085, -8.68, 12.157], [-4.02, -0.101, 12.17], [0.011, -0.102, 12.173], [-0.016, -5.394, 12.25], [-3.988, -5.393, 12.251], [-2.003, -1.342, 13.338], [-2.003, -12.765, 13.432], [-2.004, -7.05, 13.488], [2.013, -7.005, 13.605], [-2.001, -9.874, 13.649], [-2.001, -4.154, 13.704], [2.009, -9.854, 13.662], [-6.016, -4.215, 13.721], [2.009, -12.515, 13.705], [-6.016, -1.525, 13.742], [-0.018, -0.086, 14.937], [-3.989, -0.088, 14.94], [-3.98, -2.829, 14.999], [-0.028, -2.83, 14.998], [-3.978, -11.234, 14.964], [-0.029, -11.233, 14.965], [0.002, -8.417, 14.94], [-4.009, -8.416, 14.94], [-0.009, -5.638, 14.996], [-3.998, -5.64, 14.997], [-6.015, -4.258, 16.395], [-2.002, -1.481, 16.287], [2.013, -9.822, 16.313], [-2.002, -7.037, 16.233], [-2.002, -12.598, 16.258], [-2.003, -4.253, 16.424], [-6.019, -1.465, 16.39], [-2.003, -9.821, 16.366], [2.01, -7.029, 16.353], [2.009, -12.6, 16.378], [0.008, -2.869, 17.768], [-4.004, -0.091, 17.723], [-0.005, -8.421, 17.69], [-4.011, -5.64, 17.765], [-4.003, -11.212, 17.72], [0.004, -5.639, 17.766], [-4.016, -2.869, 17.763], [-0.003, -11.214, 17.724], [-4.0, -8.42, 17.692], [-0.003, -0.088, 17.722], [2.005, -7.022, 19.073], [-2.008, -4.265, 19.229], [2.011, -12.613, 19.168], [-1.997, -9.805, 19.141], [-6.022, -1.485, 19.145], [-1.997, -7.02, 19.061], [-6.022, -4.255, 19.16], [-2.0, -12.608, 19.057], [2.011, -9.825, 19.032], [-1.996, -1.483, 19.08]]}, "structure_relaxed_in_r2scan": {"lattice_angstrom": [[-8.027, 0.0, 0.0], [4.013, -13.902, 0.0], [2.03, 5.215, 35.018]], "species": ["Pd", "Pd", "Pd", "Pd", "Pd", "Pd", "Pd", "Pd", "Pd", "Pd", "Nb", "Nb", "Nb", "Nb", "Pd", "Nb", "Pd", "Pd", "Pd", "Pd", "Ge", "Pd", "Pd", "Ge", "Ge", "Pd", "Pd", "Pd", "Pd", "Pd", "Ge", "Ge", "Ge", "Ge", "Pd", "Pd", "Pd", "Pd", "Ge", "Ge", "Ge", "Ge", "Ge", "Ge", "Ge", "Ge", "Ge", "Ge", "Ge", "Ge", "Ge", "Ge", "Ge", "Ge", "Ge", "Ge", "Ge", "Ge", "Ge", "Ge", "Ge", "Ge", "Ge", "Ge", "Ge", "Ge", "Ge", "Ge", "Ge", "Ge", "Ge", "Ge", "Ge", "Ge", "Ge", "Ge", "Ge", "Ge", "Ge", "Ge", "Ge", "Ge", "Ge", "Ge", "Ge", "Ge", "Ge", "Ge", "Ge", "Ge", "Ge", "Ge", "Ge", "Ge", "Ge", "Ge", "Ge", "Ge", "Ge", "Ge", "Ge", "Ge", "Ge", "Ge", "Ge", "Ge", "Ge", "Ge", "Ge", "Ge", "Ge", "Ge", "Ge", "Ge", "Ge", "Ge", "Ge", "Ge", "Ge", "Ge", "Ge", "Ge", "Ge", "Ge", "Ge", "Ge", "Ge", "Ge", "Ge", "Ge", "Ge", "Ge", "Ge", "Ge", "Ge", "Ge", "Pd", "Pd", "Pd", "Ge", "Ge", "Ge", "Ge", "Pd", "Pd", "Pd", "Pd", "Pd", "Pd", "Ge", "Ge", "Pd", "Pd", "Pd", "Pd", "Pd", "Nb", "Nb", "Nb", "Pd", "Pd", "Nb", "Nb", "Pd", "Pd", "Pd", "Pd", "Pd", "Pd", "Pd", "Pd", "Pd", "Pd", "Nb", "Nb", "Nb", "Nb", "Nb", "Pd", "Pd", "Pd", "Pd", "Pd", "Pd", "Pd", "Pd", "Pd", "Pd", "Pd", "Pd", "Pd", "Pd", "Pd", "Nb", "Nb", "Nb", "Nb", "Nb", "Pd", "Pd", "Pd", "Pd", "Pd"], "cartesian_positions_angstrom": [[2.007, -13.625, -14.617], [-2.035, -13.629, -14.608], [-6.05, -5.292, -14.581], [1.992, -8.075, -14.543], [-2.025, -5.288, -14.585], [-1.999, -2.506, -14.551], [-2.042, -8.096, -14.493], [-6.056, -2.515, -14.55], [2.015, -10.825, -14.486], [-2.031, -10.835, -14.466], [-4.016, -1.043, -13.325], [-0.044, -3.976, -13.291], [-4.031, -12.221, -13.268], [-4.078, -6.632, -13.278], [-0.007, -12.16, -13.241], [0.102, -9.526, -13.138], [-0.07, -6.733, -13.183], [-4.008, -3.804, -13.154], [-0.016, -1.216, -13.081], [-4.072, -9.51, -13.007], [-2.214, -8.208, -11.939], [1.978, -13.658, -11.901], [-1.998, -13.689, -11.906], [-2.026, -2.388, -11.858], [-6.025, -2.399, -11.881], [-6.025, -5.094, -11.818], [2.011, -7.94, -11.772], [-2.01, -5.205, -11.781], [1.913, -10.861, -11.447], [-2.082, -10.94, -11.392], [-0.02, -12.528, -10.792], [-4.017, -12.693, -10.756], [0.085, -6.192, -10.757], [-4.079, -6.502, -10.716], [-4.02, -1.284, -10.596], [-0.02, -3.465, -10.565], [-0.322, -8.912, -10.581], [-3.986, -3.987, -10.236], [2.013, -10.371, -8.948], [-2.017, -10.427, -8.868], [-1.961, -3.624, -8.759], [-6.06, -3.627, -8.774], [-4.021, -13.76, -8.558], [0.012, -13.72, -8.55], [-0.004, -7.043, -8.451], [-3.989, -7.016, -8.38], [-4.007, -2.326, -8.028], [0.001, -2.268, -7.979], [-4.019, -9.366, -7.843], [0.022, -9.423, -7.814], [2.022, -12.59, -7.756], [-2.016, -12.648, -7.745], [-6.032, -5.844, -7.722], [-1.973, -5.827, -7.711], [0.0, -2.317, -5.325], [2.007, -12.744, -5.325], [0.0, -9.268, -5.325], [-4.013, -2.317, -5.325], [-2.007, -12.744, -5.325], [-4.013, -9.268, -5.325], [-6.02, -5.793, -5.325], [-2.007, -5.793, -5.325], [-6.02, -1.158, -4.506], [-4.013, -11.585, -4.506], [2.007, -8.11, -4.506], [-2.007, -1.158, -4.506], [0.0, -11.585, -4.506], [-2.007, -8.11, -4.506], [-4.013, -4.634, -4.506], [0.0, -4.634, -4.506], [-6.02, -1.158, -2.048], [-4.013, -11.585, -2.048], [2.007, -8.11, -2.048], [-2.007, -1.158, -2.048], [0.0, -11.585, -2.048], [-2.007, -8.11, -2.048], [-4.013, -4.634, -2.048], [0.0, -4.634, -2.048], [-4.013, 0.0, -1.229], [-2.007, -10.427, -1.229], [-4.013, -6.951, -1.229], [0.0, 0.0, -1.229], [2.007, -10.427, -1.229], [0.0, -6.951, -1.229], [-2.007, -3.476, -1.229], [-6.02, -3.476, -1.229], [-4.013, 0.0, 1.229], [-2.007, -10.427, 1.229], [-4.013, -6.951, 1.229], [0.0, 0.0, 1.229], [2.007, -10.427, 1.229], [0.0, -6.951, 1.229], [-2.007, -3.476, 1.229], [-6.02, -3.476, 1.229], [2.007, -12.744, 2.048], [0.0, -9.268, 2.048], [-2.007, -5.793, 2.048], [-2.007, -12.744, 2.048], [-4.013, -9.268, 2.048], [-6.02, -5.793, 2.048], [0.0, -2.317, 2.048], [-4.013, -2.317, 2.048], [2.007, -12.744, 4.506], [0.0, -9.268, 4.506], [-2.007, -5.793, 4.506], [-2.007, -12.744, 4.506], [-4.013, -9.268, 4.506], [-6.02, -5.793, 4.506], [0.0, -2.317, 4.506], [-4.013, -2.317, 4.506], [-4.013, -11.585, 5.325], [2.007, -8.11, 5.325], [0.0, -4.634, 5.325], [0.0, -11.585, 5.325], [-2.007, -8.11, 5.325], [-4.013, -4.634, 5.325], [-6.02, -1.158, 5.325], [-2.007, -1.158, 5.325], [-2.007, -8.157, 7.675], [0.003, -4.588, 7.752], [-4.016, -4.588, 7.752], [2.008, -8.152, 7.769], [0.005, -11.631, 7.854], [-4.016, -11.631, 7.852], [-2.005, -1.144, 7.904], [-6.019, -1.107, 7.999], [-0.019, -6.934, 8.378], [-3.995, -6.931, 8.384], [-2.006, -10.415, 8.615], [2.008, -10.429, 8.65], [-2.006, -3.504, 8.653], [-6.02, -3.507, 8.677], [3.937, -13.866, 8.971], [0.077, -13.868, 8.973], [-0.759, -6.991, 10.669], [-3.237, -6.987, 10.672], [-6.015, -0.725, 10.774], [2.011, -13.227, 10.859], [-6.014, -6.912, 11.027], [-1.999, -10.014, 11.055], [-6.021, -4.108, 11.098], [-2.003, -3.896, 11.099], [2.013, -10.147, 11.109], [-4.137, -2.654, 12.147], [0.131, -2.653, 12.159], [-4.062, -11.395, 12.182], [0.057, -11.395, 12.178], [0.064, -8.67, 12.149], [-4.065, -8.669, 12.147], [-4.017, -0.076, 12.146], [0.012, -0.075, 12.148], [0.007, -5.362, 12.227], [-4.012, -5.362, 12.228], [-2.003, -1.354, 13.36], [-2.003, -12.705, 13.431], [-2.002, -7.027, 13.472], [2.011, -7.011, 13.607], [-2.003, -9.859, 13.638], [-2.004, -4.173, 13.683], [2.01, -9.818, 13.693], [-6.014, -4.206, 13.727], [2.012, -12.541, 13.637], [-6.017, -1.495, 13.646], [-0.008, -0.076, 14.904], [-3.998, -0.076, 14.901], [-3.981, -2.825, 14.972], [-0.023, -2.827, 14.983], [-3.986, -11.22, 14.964], [-0.019, -11.218, 14.96], [-0.008, -8.404, 14.942], [-3.997, -8.404, 14.94], [-0.009, -5.637, 14.984], [-3.996, -5.639, 14.986], [-6.013, -4.254, 16.366], [-2.003, -1.462, 16.276], [2.013, -9.8, 16.32], [-2.003, -7.024, 16.254], [-2.001, -12.595, 16.258], [-2.0, -4.249, 16.403], [-6.015, -1.459, 16.345], [-2.003, -9.812, 16.355], [2.009, -7.024, 16.351], [2.008, -12.586, 16.345], [0.012, -2.859, 17.746], [-4.008, -0.081, 17.676], [-0.006, -8.412, 17.69], [-4.017, -5.633, 17.745], [-4.005, -11.201, 17.712], [0.014, -5.628, 17.746], [-4.019, -2.861, 17.726], [-0.002, -11.2, 17.707], [-3.996, -8.413, 17.685], [0.0, -0.078, 17.674], [2.004, -7.024, 19.078], [-2.005, -4.243, 19.172], [2.011, -12.594, 19.116], [-1.997, -9.798, 19.112], [-6.025, -1.48, 19.096], [-1.994, -7.0, 19.043], [-6.023, -4.242, 19.128], [-2.001, -12.594, 19.032], [2.01, -9.813, 19.036], [-1.999, -1.47, 19.029]]}}, {"contact_face": "(103)", "contact_strains_percent": [2.9, -2.0], "area_angstrom2": 111.6, "formula": "Ge112Nb20Pd75", "electron_barrier_eV": 0.55, "hole_barrier_eV": 0.1, "interface_energy_J_per_m2": 0.31, "depth_of_the_deepest_atom_whose_bonding_differs_from_the_bulks_angstrom": 4.1, "k_mesh": [4, 2, 1], "largest_force_eV_per_angstrom": 0.077, "relaxation_settled": true, "thickest_mixed_layer_angstrom": 1.1, "contact_atoms": 95, "contact_atoms_over_3.6_angstrom_from_the_semiconductors": 52, "structure_from_the_learned_potential": {"lattice_angstrom": [[8.027, 0.0, 0.0], [0.0, 13.902, 0.0], [-1.984, -1.194, 35.892]], "species": ["Pd", "Pd", "Pd", "Pd", "Pd", "Pd", "Pd", "Pd", "Nb", "Nb", "Nb", "Nb", "Pd", "Pd", "Pd", "Pd", "Pd", "Pd", "Pd", "Pd", "Pd", "Pd", "Pd", "Pd", "Ge", "Ge", "Ge", "Ge", "Ge", "Ge", "Ge", "Ge", "Pd", "Ge", "Ge", "Ge", "Ge", "Ge", "Ge", "Ge", "Ge", "Ge", "Ge", "Ge", "Ge", "Ge", "Ge", "Ge", "Ge", "Ge", "Ge", "Ge", "Ge", "Ge", "Ge", "Ge", "Ge", "Ge", "Ge", "Ge", "Ge", "Ge", "Ge", "Ge", "Ge", "Ge", "Ge", "Ge", "Ge", "Ge", "Ge", "Ge", "Ge", "Ge", "Ge", "Ge", "Ge", "Ge", "Ge", "Ge", "Ge", "Ge", "Ge", "Ge", "Ge", "Ge", "Ge", "Ge", "Ge", "Ge", "Ge", "Ge", "Ge", "Ge", "Ge", "Ge", "Ge", "Ge", "Ge", "Ge", "Ge", "Ge", "Ge", "Ge", "Ge", "Ge", "Ge", "Ge", "Ge", "Ge", "Ge", "Ge", "Ge", "Ge", "Ge", "Ge", "Ge", "Ge", "Ge", "Ge", "Ge", "Ge", "Ge", "Ge", "Ge", "Ge", "Ge", "Ge", "Ge", "Pd", "Pd", "Ge", "Ge", "Ge", "Ge", "Ge", "Ge", "Ge", "Ge", "Pd", "Pd", "Pd", "Pd", "Pd", "Pd", "Pd", "Pd", "Pd", "Pd", "Pd", "Pd", "Nb", "Nb", "Nb", "Nb", "Pd", "Pd", "Pd", "Pd", "Pd", "Pd", "Pd", "Pd", "Pd", "Pd", "Pd", "Pd", "Nb", "Nb", "Nb", "Nb", "Pd", "Pd", "Pd", "Pd", "Pd", "Pd", "Pd", "Pd", "Pd", "Pd", "Pd", "Pd", "Nb", "Nb", "Nb", "Nb", "Pd", "Pd", "Pd", "Pd", "Pd", "Pd", "Pd", "Pd", "Pd", "Pd", "Pd", "Pd", "Nb", "Nb", "Nb", "Nb", "Pd", "Pd", "Pd", "Pd"], "cartesian_positions_angstrom": [[5.036, 1.758, -14.602], [1.095, 1.761, -14.591], [7.166, 8.692, -14.577], [3.15, 8.688, -14.575], [1.067, 12.931, -14.084], [7.165, 6.003, -14.029], [3.153, 5.998, -14.012], [5.06, 12.938, -14.025], [7.122, 3.34, -13.539], [5.131, 10.263, -13.567], [1.106, 10.266, -13.551], [3.089, 3.323, -13.552], [7.059, 0.678, -13.159], [3.008, 0.623, -12.964], [1.202, 7.589, -12.9], [5.221, 7.582, -12.908], [3.113, 11.826, -12.127], [1.032, 4.857, -12.157], [5.149, 4.847, -12.117], [7.06, 11.893, -12.125], [4.954, 2.133, -11.866], [7.249, 9.165, -11.853], [3.251, 9.124, -11.84], [0.992, 2.153, -11.839], [1.018, 13.491, -11.613], [7.269, 6.644, -11.469], [3.285, 6.599, -11.451], [4.875, 13.542, -11.388], [5.272, 10.452, -10.926], [2.91, 3.526, -10.934], [1.285, 10.427, -10.918], [6.903, 3.276, -10.849], [7.02, 0.586, -10.465], [7.906, 6.945, -8.847], [3.89, 6.951, -8.84], [4.134, 13.879, -8.82], [2.198, 3.485, -8.564], [5.844, 10.408, -8.538], [1.862, 10.408, -8.536], [0.126, 13.886, -8.446], [6.2, 3.492, -8.503], [5.91, 8.049, -7.845], [1.896, 8.051, -7.844], [6.08, 1.137, -7.79], [2.174, 1.141, -7.803], [0.147, 4.701, -7.791], [4.146, 4.71, -7.785], [3.892, 11.637, -7.777], [7.905, 11.563, -7.757], [6.02, 8.11, -5.325], [2.007, 8.11, -5.325], [8.027, 11.585, -5.325], [6.02, 1.158, -5.325], [4.013, 11.585, -5.325], [2.007, 1.158, -5.325], [8.027, 4.634, -5.325], [4.013, 4.634, -5.325], [0.0, 9.268, -4.506], [4.013, 9.268, -4.506], [2.007, 12.744, -4.506], [0.0, 2.317, -4.506], [6.02, 12.744, -4.506], [4.013, 2.317, -4.506], [2.007, 5.793, -4.506], [6.02, 5.793, -4.506], [8.027, 9.268, -2.048], [4.013, 9.268, -2.048], [2.007, 12.744, -2.048], [8.027, 2.317, -2.048], [6.02, 12.744, -2.048], [4.013, 2.317, -2.048], [2.007, 5.793, -2.048], [6.02, 5.793, -2.048], [2.007, 10.427, -1.229], [6.02, 10.427, -1.229], [4.013, 13.902, -1.229], [2.007, 3.476, -1.229], [0.0, 13.902, -1.229], [6.02, 3.476, -1.229], [4.013, 6.951, -1.229], [0.0, 6.951, -1.229], [2.007, 10.427, 1.229], [6.02, 10.427, 1.229], [4.013, 13.902, 1.229], [2.007, 3.476, 1.229], [8.027, 13.902, 1.229], [6.02, 3.476, 1.229], [4.013, 6.951, 1.229], [8.027, 6.951, 1.229], [4.013, 11.585, 2.048], [0.0, 11.585, 2.048], [6.02, 1.158, 2.048], [4.013, 4.634, 2.048], [2.007, 1.158, 2.048], [0.0, 4.634, 2.048], [6.02, 8.11, 2.048], [2.007, 8.11, 2.048], [4.013, 11.585, 4.506], [8.027, 11.585, 4.506], [6.02, 1.158, 4.506], [4.013, 4.634, 4.506], [2.007, 1.158, 4.506], [8.027, 4.634, 4.506], [6.02, 8.11, 4.506], [2.007, 8.11, 4.506], [6.02, 12.744, 5.325], [2.007, 12.744, 5.325], [0.0, 2.317, 5.325], [6.02, 5.793, 5.325], [4.013, 2.317, 5.325], [2.007, 5.793, 5.325], [0.0, 9.268, 5.325], [4.013, 9.268, 5.325], [7.91, 2.34, 7.766], [3.897, 2.34, 7.766], [2.135, 12.725, 7.776], [6.148, 12.725, 7.776], [4.155, 9.185, 7.805], [0.142, 9.185, 7.805], [5.914, 5.857, 7.862], [1.901, 5.857, 7.862], [2.198, 10.393, 8.57], [6.212, 10.393, 8.568], [0.132, 0.024, 8.5], [4.145, 0.024, 8.499], [5.864, 3.504, 8.58], [1.85, 3.503, 8.581], [7.909, 6.951, 8.882], [3.895, 6.952, 8.882], [7.025, 13.335, 10.535], [3.013, 13.335, 10.534], [2.901, 10.628, 10.942], [6.914, 10.629, 10.939], [5.313, 3.498, 10.984], [1.298, 3.497, 10.985], [3.297, 7.282, 11.544], [7.309, 7.284, 11.545], [5.035, 0.42, 11.704], [1.021, 0.418, 11.7], [4.99, 11.788, 11.991], [3.275, 4.757, 11.932], [0.977, 11.788, 11.993], [7.289, 4.758, 11.932], [7.114, 2.038, 12.191], [3.099, 2.037, 12.193], [1.136, 9.07, 12.209], [5.15, 9.07, 12.209], [5.248, 6.321, 12.983], [1.234, 6.322, 12.983], [3.052, 13.246, 13.272], [7.066, 13.246, 13.274], [7.125, 10.553, 13.646], [3.114, 10.554, 13.651], [1.146, 3.63, 13.65], [5.158, 3.629, 13.648], [7.197, 7.896, 14.1], [3.185, 7.896, 14.099], [5.095, 0.97, 14.189], [1.082, 0.972, 14.184], [3.177, 5.202, 14.66], [7.19, 5.202, 14.661], [5.093, 12.124, 14.747], [1.082, 12.126, 14.754], [7.13, 2.476, 15.237], [1.141, 9.4, 15.199], [3.118, 2.476, 15.239], [5.154, 9.4, 15.201], [1.153, 6.725, 15.777], [3.102, 13.685, 15.872], [5.165, 6.725, 15.778], [7.123, 13.685, 15.876], [1.135, 4.04, 16.351], [3.122, 10.966, 16.365], [5.148, 4.04, 16.347], [7.136, 10.965, 16.353], [1.108, 1.336, 16.909], [3.147, 8.26, 16.854], [5.123, 1.336, 16.917], [7.16, 8.261, 16.856], [7.16, 5.565, 17.456], [1.113, 12.515, 17.488], [3.146, 5.566, 17.455], [5.122, 12.514, 17.47], [1.123, 9.806, 17.989], [3.134, 2.884, 18.012], [5.14, 9.809, 17.994], [7.14, 2.883, 18.007], [1.14, 7.132, 18.524], [3.118, 0.186, 18.556], [5.154, 7.131, 18.525], [7.133, 0.184, 18.561], [1.14, 4.436, 19.127], [3.111, 11.368, 19.124], [5.15, 4.432, 19.121], [7.132, 11.363, 19.092], [7.154, 8.658, 19.64], [1.115, 1.733, 19.648], [3.142, 8.656, 19.634], [5.13, 1.726, 19.666], [1.106, 12.916, 20.207], [3.153, 5.963, 20.203], [5.11, 12.906, 20.152], [7.173, 5.966, 20.206], [1.112, 10.219, 20.766], [3.147, 3.292, 20.792], [5.121, 10.228, 20.764], [7.158, 3.296, 20.778]]}, "structure_relaxed_in_r2scan": {"lattice_angstrom": [[8.027, 0.0, 0.0], [0.0, 13.902, 0.0], [-1.986, -1.186, 35.824]], "species": ["Pd", "Pd", "Pd", "Pd", "Pd", "Pd", "Pd", "Pd", "Nb", "Nb", "Nb", "Nb", "Pd", "Pd", "Pd", "Pd", "Pd", "Pd", "Pd", "Pd", "Pd", "Pd", "Pd", "Pd", "Ge", "Ge", "Ge", "Ge", "Ge", "Ge", "Ge", "Ge", "Pd", "Ge", "Ge", "Ge", "Ge", "Ge", "Ge", "Ge", "Ge", "Ge", "Ge", "Ge", "Ge", "Ge", "Ge", "Ge", "Ge", "Ge", "Ge", "Ge", "Ge", "Ge", "Ge", "Ge", "Ge", "Ge", "Ge", "Ge", "Ge", "Ge", "Ge", "Ge", "Ge", "Ge", "Ge", "Ge", "Ge", "Ge", "Ge", "Ge", "Ge", "Ge", "Ge", "Ge", "Ge", "Ge", "Ge", "Ge", "Ge", "Ge", "Ge", "Ge", "Ge", "Ge", "Ge", "Ge", "Ge", "Ge", "Ge", "Ge", "Ge", "Ge", "Ge", "Ge", "Ge", "Ge", "Ge", "Ge", "Ge", "Ge", "Ge", "Ge", "Ge", "Ge", "Ge", "Ge", "Ge", "Ge", "Ge", "Ge", "Ge", "Ge", "Ge", "Ge", "Ge", "Ge", "Ge", "Ge", "Ge", "Ge", "Ge", "Ge", "Ge", "Ge", "Ge", "Ge", "Ge", "Pd", "Pd", "Ge", "Ge", "Ge", "Ge", "Ge", "Ge", "Ge", "Ge", "Pd", "Pd", "Pd", "Pd", "Pd", "Pd", "Pd", "Pd", "Pd", "Pd", "Pd", "Pd", "Nb", "Nb", "Nb", "Nb", "Pd", "Pd", "Pd", "Pd", "Pd", "Pd", "Pd", "Pd", "Pd", "Pd", "Pd", "Pd", "Nb", "Nb", "Nb", "Nb", "Pd", "Pd", "Pd", "Pd", "Pd", "Pd", "Pd", "Pd", "Pd", "Pd", "Pd", "Pd", "Nb", "Nb", "Nb", "Nb", "Pd", "Pd", "Pd", "Pd", "Pd", "Pd", "Pd", "Pd", "Pd", "Pd", "Pd", "Pd", "Nb", "Nb", "Nb", "Nb", "Pd", "Pd", "Pd", "Pd"], "cartesian_positions_angstrom": [[5.044, 1.764, -14.566], [1.107, 1.768, -14.56], [7.16, 8.696, -14.54], [3.149, 8.696, -14.538], [1.06, 12.956, -14.022], [7.185, 6.028, -13.961], [3.177, 6.027, -13.957], [5.047, 12.969, -13.972], [7.116, 3.366, -13.522], [5.133, 10.289, -13.554], [1.116, 10.29, -13.548], [3.1, 3.351, -13.537], [7.061, 0.706, -13.099], [3.004, 0.651, -12.895], [1.206, 7.634, -12.842], [5.22, 7.619, -12.84], [3.092, 11.83, -12.126], [1.13, 4.904, -12.144], [5.214, 4.872, -12.096], [7.052, 11.887, -12.118], [4.938, 2.166, -11.818], [7.261, 9.172, -11.776], [3.263, 9.146, -11.766], [0.983, 2.195, -11.815], [1.034, 13.556, -11.56], [7.254, 6.667, -11.453], [3.252, 6.63, -11.44], [4.888, 13.584, -11.375], [5.287, 10.481, -10.92], [2.912, 3.527, -10.915], [1.277, 10.466, -10.921], [6.906, 3.286, -10.84], [7.024, 0.616, -10.435], [7.878, 6.902, -8.852], [3.868, 6.9, -8.844], [4.12, 13.824, -8.823], [2.18, 3.457, -8.562], [5.849, 10.387, -8.543], [1.875, 10.376, -8.548], [0.142, 13.839, -8.455], [6.183, 3.454, -8.502], [5.894, 8.025, -7.868], [1.883, 8.017, -7.868], [6.069, 1.1, -7.804], [2.171, 1.116, -7.818], [0.134, 4.671, -7.79], [4.133, 4.676, -7.784], [3.895, 11.603, -7.772], [7.915, 11.531, -7.759], [6.02, 8.11, -5.325], [2.007, 8.11, -5.325], [8.027, 11.585, -5.325], [6.02, 1.158, -5.325], [4.013, 11.585, -5.325], [2.007, 1.158, -5.325], [8.027, 4.634, -5.325], [4.013, 4.634, -5.325], [0.0, 9.268, -4.506], [4.013, 9.268, -4.506], [2.007, 12.744, -4.506], [0.0, 2.317, -4.506], [6.02, 12.744, -4.506], [4.013, 2.317, -4.506], [2.007, 5.793, -4.506], [6.02, 5.793, -4.506], [8.027, 9.268, -2.048], [4.013, 9.268, -2.048], [2.007, 12.744, -2.048], [8.027, 2.317, -2.048], [6.02, 12.744, -2.048], [4.013, 2.317, -2.048], [2.007, 5.793, -2.048], [6.02, 5.793, -2.048], [2.007, 10.427, -1.229], [6.02, 10.427, -1.229], [4.013, 13.902, -1.229], [2.007, 3.476, -1.229], [0.0, 13.902, -1.229], [6.02, 3.476, -1.229], [4.013, 6.951, -1.229], [0.0, 6.951, -1.229], [2.007, 10.427, 1.229], [6.02, 10.427, 1.229], [4.013, 13.902, 1.229], [2.007, 3.476, 1.229], [8.027, 13.902, 1.229], [6.02, 3.476, 1.229], [4.013, 6.951, 1.229], [8.027, 6.951, 1.229], [4.013, 11.585, 2.048], [0.0, 11.585, 2.048], [6.02, 1.158, 2.048], [4.013, 4.634, 2.048], [2.007, 1.158, 2.048], [0.0, 4.634, 2.048], [6.02, 8.11, 2.048], [2.007, 8.11, 2.048], [4.013, 11.585, 4.506], [8.027, 11.585, 4.506], [6.02, 1.158, 4.506], [4.013, 4.634, 4.506], [2.007, 1.158, 4.506], [8.027, 4.634, 4.506], [6.02, 8.11, 4.506], [2.007, 8.11, 4.506], [6.02, 12.744, 5.325], [2.007, 12.744, 5.325], [0.0, 2.317, 5.325], [6.02, 5.793, 5.325], [4.013, 2.317, 5.325], [2.007, 5.793, 5.325], [0.0, 9.268, 5.325], [4.013, 9.268, 5.325], [7.914, 2.365, 7.771], [3.901, 2.365, 7.771], [2.117, 12.755, 7.785], [6.13, 12.755, 7.786], [4.146, 9.219, 7.806], [0.133, 9.219, 7.805], [5.903, 5.884, 7.891], [1.89, 5.884, 7.891], [2.184, 10.428, 8.576], [6.197, 10.427, 8.574], [0.122, 0.066, 8.51], [4.135, 0.066, 8.51], [5.87, 3.524, 8.596], [1.856, 3.524, 8.596], [7.889, 7.0, 8.89], [3.876, 7.0, 8.891], [7.042, 13.301, 10.526], [3.031, 13.301, 10.527], [2.901, 10.619, 10.941], [6.915, 10.62, 10.939], [5.321, 3.448, 10.996], [1.308, 3.45, 10.996], [3.279, 7.251, 11.538], [7.294, 7.25, 11.538], [5.04, 0.378, 11.671], [1.027, 0.377, 11.668], [4.994, 11.753, 11.989], [3.288, 4.735, 11.878], [0.982, 11.753, 11.992], [7.3, 4.735, 11.878], [7.098, 2.031, 12.208], [3.084, 2.03, 12.208], [1.233, 9.029, 12.213], [5.25, 9.029, 12.213], [5.251, 6.275, 12.935], [1.238, 6.274, 12.935], [3.054, 13.216, 13.237], [7.068, 13.216, 13.237], [7.135, 10.536, 13.646], [3.12, 10.536, 13.648], [1.147, 3.61, 13.655], [5.159, 3.61, 13.656], [7.22, 7.872, 14.056], [3.208, 7.872, 14.055], [5.083, 0.943, 14.155], [1.07, 0.944, 14.151], [3.173, 5.201, 14.646], [7.187, 5.2, 14.645], [5.098, 12.119, 14.738], [1.086, 12.123, 14.747], [7.132, 2.485, 15.226], [1.145, 9.4, 15.201], [3.118, 2.485, 15.227], [5.158, 9.4, 15.202], [1.148, 6.728, 15.762], [3.112, 13.688, 15.843], [5.164, 6.726, 15.759], [7.126, 13.686, 15.843], [1.131, 4.048, 16.328], [3.126, 10.967, 16.343], [5.145, 4.049, 16.328], [7.141, 10.967, 16.336], [1.118, 1.34, 16.874], [3.145, 8.256, 16.811], [5.132, 1.343, 16.881], [7.156, 8.257, 16.814], [7.155, 5.567, 17.446], [1.119, 12.521, 17.478], [3.141, 5.567, 17.445], [5.13, 12.521, 17.456], [1.129, 9.817, 17.962], [3.132, 2.885, 17.985], [5.139, 9.822, 17.97], [7.145, 2.884, 17.983], [1.134, 7.134, 18.492], [3.126, 0.186, 18.53], [5.148, 7.135, 18.488], [7.137, 0.185, 18.531], [1.135, 4.442, 19.123], [3.121, 11.37, 19.113], [5.146, 4.441, 19.121], [7.14, 11.365, 19.087], [7.149, 8.657, 19.608], [1.121, 1.733, 19.62], [3.138, 8.657, 19.604], [5.135, 1.727, 19.641], [1.109, 12.927, 20.181], [3.15, 5.974, 20.171], [5.121, 12.916, 20.134], [7.164, 5.975, 20.174], [1.114, 10.22, 20.722], [3.152, 3.299, 20.75], [5.122, 10.229, 20.737], [7.158, 3.302, 20.74]]}}, {"contact_face": "(101)", "contact_strains_percent": [3.0, -6.7], "area_angstrom2": 83.7, "formula": "Ge88Nb15Pd63", "electron_barrier_eV": 0.65, "hole_barrier_eV": -0.0, "interface_energy_J_per_m2": 0.06, "rough_electron_barriers_at_the_semiconductors_upper_and_lower_faces_from_the_field_in_its_middle_eV": [0.55, 0.76], "depth_of_the_deepest_atom_whose_bonding_differs_from_the_bulks_angstrom": 4.1, "k_mesh": [4, 2, 1], "largest_force_eV_per_angstrom": 0.116, "relaxation_settled": true, "thickest_mixed_layer_angstrom": 2.6, "contact_atoms": 78, "contact_atoms_over_3.6_angstrom_from_the_semiconductors": 35, "structure_from_the_learned_potential": {"lattice_angstrom": [[0.0, 6.951, 0.0], [-12.04, 0.0, 0.0], [0.28, 0.241, 37.319]], "species": ["Nb", "Nb", "Nb", "Nb", "Nb", "Pd", "Pd", "Pd", "Pd", "Pd", "Pd", "Pd", "Pd", "Pd", "Pd", "Ge", "Ge", "Ge", "Pd", "Pd", "Ge", "Ge", "Ge", "Pd", "Pd", "Ge", "Pd", "Ge", "Ge", "Pd", "Pd", "Ge", "Ge", "Ge", "Ge", "Ge", "Ge", "Ge", "Ge", "Ge", "Ge", "Ge", "Ge", "Ge", "Ge", "Ge", "Ge", "Ge", "Ge", "Ge", "Ge", "Ge", "Ge", "Ge", "Ge", "Ge", "Ge", "Ge", "Ge", "Ge", "Ge", "Ge", "Ge", "Ge", "Ge", "Ge", "Ge", "Ge", "Ge", "Ge", "Ge", "Ge", "Ge", "Ge", "Ge", "Ge", "Ge", "Ge", "Ge", "Ge", "Ge", "Ge", "Ge", "Ge", "Ge", "Ge", "Ge", "Ge", "Ge", "Ge", "Ge", "Ge", "Ge", "Ge", "Ge", "Ge", "Ge", "Ge", "Ge", "Ge", "Ge", "Ge", "Ge", "Pd", "Pd", "Pd", "Pd", "Pd", "Ge", "Pd", "Ge", "Pd", "Pd", "Ge", "Ge", "Ge", "Ge", "Pd", "Ge", "Pd", "Pd", "Pd", "Pd", "Pd", "Pd", "Pd", "Nb", "Nb", "Nb", "Nb", "Nb", "Pd", "Pd", "Pd", "Pd", "Pd", "Pd", "Pd", "Pd", "Pd", "Pd", "Pd", "Pd", "Pd", "Pd", "Pd", "Nb", "Nb", "Nb", "Nb", "Nb", "Pd", "Pd", "Pd", "Pd", "Pd", "Pd", "Pd", "Pd", "Pd", "Pd", "Pd", "Pd", "Pd", "Pd", "Pd"], "cartesian_positions_angstrom": [[-11.228, 1.482, -15.578], [-6.436, 7.017, -15.556], [-8.824, 4.291, -15.48], [-1.621, 5.6, -15.412], [-3.99, 2.821, -15.382], [-3.761, 0.31, -14.561], [-6.197, 4.457, -14.556], [-8.509, 1.789, -14.564], [-1.377, 3.131, -14.513], [-10.883, 5.93, -14.462], [-0.997, 0.56, -13.705], [-10.641, 3.312, -13.645], [-5.901, 1.864, -13.609], [-3.516, 4.681, -13.484], [-8.119, 6.157, -13.352], [-5.548, 6.242, -12.998], [-10.152, 0.843, -12.968], [-7.802, 3.567, -12.732], [-0.853, 5.014, -12.526], [-3.26, 2.03, -12.463], [-0.718, 2.617, -11.981], [-10.5, 5.175, -11.684], [-2.06, 6.947, -11.486], [-5.539, 3.818, -11.315], [-9.661, 2.583, -11.147], [-5.592, 1.409, -11.14], [-11.747, 0.423, -11.078], [-8.027, 0.608, -10.995], [-2.891, 4.035, -10.977], [-4.255, 6.297, -10.866], [-8.238, 5.014, -10.665], [-5.973, 3.538, -8.836], [-9.978, 3.404, -8.785], [-12.024, 6.975, -8.679], [-2.039, 3.529, -8.631], [-8.035, 6.896, -8.553], [-4.007, 6.941, -8.524], [-11.99, 4.631, -7.87], [-8.009, 4.547, -7.826], [-6.024, 1.212, -7.81], [-10.036, 1.143, -7.777], [-1.982, 1.186, -7.803], [-4.033, 4.627, -7.731], [-6.02, 1.158, -5.325], [-8.027, 4.634, -5.325], [-2.007, 1.158, -5.325], [-4.013, 4.634, -5.325], [-10.033, 1.158, -5.325], [0.0, 4.634, -5.325], [-4.013, 2.317, -4.506], [-6.02, 5.793, -4.506], [0.0, 2.317, -4.506], [-2.007, 5.793, -4.506], [-8.027, 2.317, -4.506], [-10.033, 5.793, -4.506], [-4.013, 2.317, -2.048], [-6.02, 5.793, -2.048], [0.0, 2.317, -2.048], [-2.007, 5.793, -2.048], [-8.027, 2.317, -2.048], [-10.033, 5.793, -2.048], [-2.007, 3.476, -1.229], [-4.013, 6.951, -1.229], [-10.033, 3.476, -1.229], [0.0, 6.951, -1.229], [-6.02, 3.476, -1.229], [-8.027, 6.951, -1.229], [-2.007, 3.476, 1.229], [-4.013, 6.951, 1.229], [-10.033, 3.476, 1.229], [0.0, 6.951, 1.229], [-6.02, 3.476, 1.229], [-8.027, 6.951, 1.229], [0.0, 4.634, 2.048], [-2.007, 1.158, 2.048], [-8.027, 4.634, 2.048], [-10.033, 1.158, 2.048], [-4.013, 4.634, 2.048], [-6.02, 1.158, 2.048], [0.0, 4.634, 4.506], [-2.007, 1.158, 4.506], [-8.027, 4.634, 4.506], [-10.033, 1.158, 4.506], [-4.013, 4.634, 4.506], [-6.02, 1.158, 4.506], [-10.033, 5.793, 5.325], [0.0, 2.317, 5.325], [-6.02, 5.793, 5.325], [-8.027, 2.317, 5.325], [-2.007, 5.793, 5.325], [-4.013, 2.317, 5.325], [-2.154, 5.871, 7.763], [-11.987, 2.298, 7.749], [-9.987, 5.805, 7.797], [-4.151, 2.31, 7.794], [-7.925, 2.207, 7.856], [-6.139, 5.74, 7.909], [-2.011, 3.472, 8.386], [-9.961, 3.449, 8.53], [-0.044, 6.907, 8.522], [-4.164, 0.034, 8.681], [-8.113, 6.89, 9.015], [-6.046, 3.479, 8.984], [-1.384, 5.134, 10.213], [-3.583, 3.108, 10.277], [-0.574, 2.333, 10.336], [-9.817, 4.738, 10.704], [-6.823, 5.664, 11.018], [-8.615, 2.604, 10.982], [-4.445, 0.508, 11.062], [-11.585, 0.023, 11.018], [-9.08, 0.306, 11.523], [-6.253, 2.936, 11.484], [-3.583, 5.28, 11.64], [-2.215, 1.617, 11.99], [-11.878, 4.218, 11.939], [-6.426, 0.593, 12.66], [-1.436, 6.174, 12.772], [-8.464, 4.734, 12.85], [-11.228, 1.869, 12.785], [-3.912, 3.207, 12.965], [-5.906, 4.96, 13.638], [-8.47, 2.247, 13.54], [-10.764, 6.144, 13.581], [-1.26, 3.427, 13.786], [-3.676, 0.56, 13.772], [-5.806, 2.34, 14.605], [-8.114, 6.641, 14.578], [-3.326, 5.092, 14.725], [-10.565, 3.76, 14.659], [-0.941, 0.969, 14.712], [-3.137, 2.58, 15.575], [-10.326, 1.246, 15.42], [-0.669, 5.43, 15.5], [-5.522, 6.793, 15.58], [-7.897, 4.058, 15.48], [-0.43, 2.906, 16.454], [-7.689, 1.532, 16.428], [-10.052, 5.698, 16.4], [-2.836, 0.09, 16.474], [-5.272, 4.26, 16.408], [-2.563, 4.514, 17.358], [-9.801, 3.15, 17.317], [-0.146, 0.373, 17.345], [-5.001, 1.734, 17.381], [-7.409, 5.917, 17.35], [-4.744, 6.174, 18.252], [-11.951, 4.823, 18.233], [-2.327, 2.021, 18.275], [-7.139, 3.408, 18.217], [-9.556, 0.642, 18.238], [-4.473, 3.686, 19.138], [-11.704, 2.327, 19.141], [-2.077, 6.466, 19.152], [-6.917, 0.907, 19.132], [-9.328, 5.103, 19.141], [-1.813, 3.937, 20.083], [-9.021, 2.586, 20.044], [-11.465, 6.729, 20.072], [-4.218, 1.144, 20.066], [-6.647, 5.316, 20.04], [-3.961, 5.548, 20.995], [-11.192, 4.232, 21.008], [-1.55, 1.415, 20.983], [-6.336, 2.796, 20.94], [-8.783, 0.052, 20.979]]}, "structure_relaxed_in_r2scan": {"lattice_angstrom": [[0.0, 6.951, 0.0], [-12.04, 0.0, 0.0], [0.338, 0.244, 37.274]], "species": ["Nb", "Nb", "Nb", "Nb", "Nb", "Pd", "Pd", "Pd", "Pd", "Pd", "Pd", "Pd", "Pd", "Pd", "Pd", "Ge", "Ge", "Ge", "Pd", "Pd", "Ge", "Ge", "Ge", "Pd", "Pd", "Ge", "Pd", "Ge", "Ge", "Pd", "Pd", "Ge", "Ge", "Ge", "Ge", "Ge", "Ge", "Ge", "Ge", "Ge", "Ge", "Ge", "Ge", "Ge", "Ge", "Ge", "Ge", "Ge", "Ge", "Ge", "Ge", "Ge", "Ge", "Ge", "Ge", "Ge", "Ge", "Ge", "Ge", "Ge", "Ge", "Ge", "Ge", "Ge", "Ge", "Ge", "Ge", "Ge", "Ge", "Ge", "Ge", "Ge", "Ge", "Ge", "Ge", "Ge", "Ge", "Ge", "Ge", "Ge", "Ge", "Ge", "Ge", "Ge", "Ge", "Ge", "Ge", "Ge", "Ge", "Ge", "Ge", "Ge", "Ge", "Ge", "Ge", "Ge", "Ge", "Ge", "Ge", "Ge", "Ge", "Ge", "Ge", "Pd", "Pd", "Pd", "Pd", "Pd", "Ge", "Pd", "Ge", "Pd", "Pd", "Ge", "Ge", "Ge", "Ge", "Pd", "Ge", "Pd", "Pd", "Pd", "Pd", "Pd", "Pd", "Pd", "Nb", "Nb", "Nb", "Nb", "Nb", "Pd", "Pd", "Pd", "Pd", "Pd", "Pd", "Pd", "Pd", "Pd", "Pd", "Pd", "Pd", "Pd", "Pd", "Pd", "Nb", "Nb", "Nb", "Nb", "Nb", "Pd", "Pd", "Pd", "Pd", "Pd", "Pd", "Pd", "Pd", "Pd", "Pd", "Pd", "Pd", "Pd", "Pd", "Pd"], "cartesian_positions_angstrom": [[-11.286, 1.497, -15.488], [-6.463, 7.028, -15.525], [-8.882, 4.302, -15.431], [-1.654, 5.61, -15.343], [-4.031, 2.825, -15.312], [-3.805, 0.295, -14.528], [-6.207, 4.49, -14.544], [-8.546, 1.823, -14.524], [-1.424, 3.119, -14.466], [-10.912, 5.964, -14.411], [-1.04, 0.553, -13.649], [-10.671, 3.34, -13.618], [-5.933, 1.899, -13.584], [-3.564, 4.667, -13.432], [-8.137, 6.167, -13.392], [-5.577, 6.272, -12.962], [-10.119, 0.849, -12.889], [-7.749, 3.637, -12.712], [-0.839, 4.997, -12.526], [-3.318, 1.985, -12.434], [-0.84, 2.602, -11.94], [-10.505, 5.123, -11.575], [-2.041, 6.886, -11.399], [-5.523, 3.864, -11.264], [-9.624, 2.65, -11.163], [-5.624, 1.462, -11.117], [-11.748, 0.418, -11.085], [-8.045, 0.607, -11.0], [-2.907, 4.025, -10.963], [-4.262, 6.344, -10.86], [-8.219, 5.058, -10.637], [-5.967, 3.526, -8.8], [-9.973, 3.401, -8.767], [-12.044, 6.985, -8.67], [-2.022, 3.538, -8.621], [-8.045, 6.873, -8.535], [-4.003, 6.948, -8.502], [-11.98, 4.642, -7.878], [-8.011, 4.527, -7.801], [-6.038, 1.204, -7.814], [-10.048, 1.133, -7.786], [-1.997, 1.192, -7.798], [-4.028, 4.622, -7.73], [-6.02, 1.158, -5.325], [-8.027, 4.634, -5.325], [-2.007, 1.158, -5.325], [-4.013, 4.634, -5.325], [-10.033, 1.158, -5.325], [0.0, 4.634, -5.325], [-4.013, 2.317, -4.506], [-6.02, 5.793, -4.506], [0.0, 2.317, -4.506], [-2.007, 5.793, -4.506], [-8.027, 2.317, -4.506], [-10.033, 5.793, -4.506], [-4.013, 2.317, -2.048], [-6.02, 5.793, -2.048], [0.0, 2.317, -2.048], [-2.007, 5.793, -2.048], [-8.027, 2.317, -2.048], [-10.033, 5.793, -2.048], [-2.007, 3.476, -1.229], [-4.013, 6.951, -1.229], [-10.033, 3.476, -1.229], [0.0, 6.951, -1.229], [-6.02, 3.476, -1.229], [-8.027, 6.951, -1.229], [-2.007, 3.476, 1.229], [-4.013, 6.951, 1.229], [-10.033, 3.476, 1.229], [0.0, 6.951, 1.229], [-6.02, 3.476, 1.229], [-8.027, 6.951, 1.229], [0.0, 4.634, 2.048], [-2.007, 1.158, 2.048], [-8.027, 4.634, 2.048], [-10.033, 1.158, 2.048], [-4.013, 4.634, 2.048], [-6.02, 1.158, 2.048], [0.0, 4.634, 4.506], [-2.007, 1.158, 4.506], [-8.027, 4.634, 4.506], [-10.033, 1.158, 4.506], [-4.013, 4.634, 4.506], [-6.02, 1.158, 4.506], [-10.033, 5.793, 5.325], [0.0, 2.317, 5.325], [-6.02, 5.793, 5.325], [-8.027, 2.317, 5.325], [-2.007, 5.793, 5.325], [-4.013, 2.317, 5.325], [-2.148, 5.871, 7.737], [-11.946, 2.283, 7.763], [-10.029, 5.75, 7.765], [-4.127, 2.306, 7.808], [-8.003, 2.248, 7.809], [-6.124, 5.713, 7.914], [-1.977, 3.478, 8.37], [-9.988, 3.473, 8.68], [-0.019, 6.872, 8.545], [-4.154, 0.019, 8.681], [-8.14, 6.902, 8.838], [-6.079, 3.421, 8.921], [-1.724, 5.406, 10.207], [-3.444, 3.099, 10.301], [-0.469, 2.648, 10.345], [-9.923, 3.97, 11.121], [-6.322, 5.66, 11.103], [-8.407, 2.117, 10.922], [-4.187, 0.567, 11.072], [-11.41, 0.154, 10.978], [-8.928, -0.209, 11.268], [-6.154, 2.856, 11.396], [-3.823, 5.224, 11.676], [-2.058, 1.72, 12.036], [-12.124, 4.49, 11.919], [-6.246, 0.599, 12.683], [-1.526, 6.26, 12.838], [-8.324, 4.759, 12.841], [-11.362, 1.903, 12.775], [-3.919, 3.204, 12.995], [-5.916, 4.926, 13.752], [-8.512, 2.191, 13.422], [-10.723, 6.227, 13.524], [-1.294, 3.524, 13.822], [-3.709, 0.631, 13.806], [-5.836, 2.359, 14.654], [-8.095, 6.685, 14.585], [-3.323, 5.149, 14.724], [-10.578, 3.803, 14.574], [-0.967, 1.025, 14.756], [-3.134, 2.623, 15.604], [-10.322, 1.298, 15.38], [-0.646, 5.484, 15.51], [-5.52, 6.817, 15.614], [-7.948, 4.039, 15.432], [-0.406, 2.957, 16.458], [-7.705, 1.539, 16.489], [-10.047, 5.748, 16.394], [-2.842, 0.128, 16.519], [-5.274, 4.283, 16.456], [-2.541, 4.551, 17.361], [-9.801, 3.182, 17.3], [-0.129, 0.408, 17.35], [-4.991, 1.76, 17.387], [-7.414, 5.918, 17.326], [-4.736, 6.198, 18.279], [-11.936, 4.844, 18.239], [-2.31, 2.053, 18.282], [-7.138, 3.43, 18.209], [-9.572, 0.666, 18.25], [-4.474, 3.708, 19.146], [-11.702, 2.344, 19.171], [-2.075, 6.487, 19.17], [-6.921, 0.921, 19.142], [-9.341, 5.128, 19.143], [-1.795, 3.947, 20.088], [-9.006, 2.606, 20.02], [-11.455, 6.736, 20.079], [-4.192, 1.166, 20.042], [-6.647, 5.322, 20.015], [-3.939, 5.557, 20.987], [-11.162, 4.245, 21.024], [-1.527, 1.41, 21.001], [-6.317, 2.812, 20.944], [-8.77, 0.08, 20.979]]}}], "notes_on_the_results": {"notes": ["at hole barriers under 0.02 eV the Fermi level is inside r²SCAN's own valence band, whose holes may hold the barrier up", "in 3 of its 4 cells the two crystals have mixed, so the interface isn't abrupt: the barrier there is that of the mixed layer found, and not of the contact's own crystal and face, and the interface energy includes the heat of that reaction, as far as this thin cell and short search let it go", "the search could add or remove atoms at the chemical potentials given, as if from a reservoir, and the interface energy includes what that gained; had the two crystals been their only source, with pure elements left over, the same cells would give 0.59 J/m², or less if those elements reacted in turn"]}, "run_times": ["structure search with the learned potential PET-MAD, 8 runs (166 to 207 atoms): 613 to 1,139 s each on 16 vCPUs (AMD EPYC, Intel Xeon).", "r²SCAN relaxation in our DFT code, 2 runs (166 to 169 atoms): 394 to 657 s each on 16 vCPUs (AMD EPYC).", "r²SCAN single point in our DFT code (169 atoms): 569 s on 60 vCPUs (Intel Xeon).", "r²SCAN relaxation in our DFT code, 2 runs (203 to 207 atoms): 207 to 315 s each on 60 vCPUs (AMD EPYC).", "r²SCAN single point in our DFT code, 3 runs (166 to 207 atoms): 187 to 194 s each on 60 vCPUs (AMD EPYC, Intel Xeon)."]}